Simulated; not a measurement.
{"formula": "Hf3Mo2Ga3", "space_group": "P6_3/mcm", "property": "relaxed structure and formation energy", "method": {"name": "r²SCAN", "program": "dft", "known_error": "On alloys and other crystals with few anions or none in our tests, it missed measured formation enthalpies by 0.05 eV per atom and volumes by 1.5% on average. Its competing phases and elements may have used any of our builds. Put on one zero, their energies agreed within 0.13 meV per atom in nine of ten, but about one magnetic run in fifty ended in another state."}, "notes": ["A learned potential took the relaxation's first steps, and DFT finished it. No distortion of lower symmetry was looked for, except any that an order of spins or orbitals brings, so the crystal may be unstable against one.", "The values with spin–orbit coupling rest on a further run, with no atom moved. All the others leave it out.", "The hull is built from a list of measured and predicted phases of these elements, in the same method. Most of those were relaxed by a learned potential and then loosely by DFT, which in a few left the potential's cell as it was.", "In our tests the cohesive energies of 22 transition metals missed by 0.4 eV per atom on average, and a compound carries its elements' errors in proportion.", "The states at the Fermi level are averaged over about 0.1 eV.", "The formation energy is relative to hcp Hf, bcc Mo and α-Ga.", "Our list of phases has no other structure of this formula, so none was compared."], "structure": {"cell": {"a": 7.811, "c": 5.288}, "sites": [["Hf", "6g", 0.251, 0, 0.25], ["Mo", "4d", "1/3", "2/3", 0], ["Ga", "6g", 0.6011, 0, 0.25]], "relaxed_in": "r²SCAN", "before_relaxation": {"source": "a guess, made by putting other elements into another crystal's structure, and relaxing or resizing it with learned potentials", "space_group": "P6_3/mcm", "cell": {"a": 7.813, "c": 5.273}, "sites": [["Hf", "6g", 0.2497, 0, 0.25], ["Mo", "4d", "1/3", "2/3", 0], ["Ga", "6g", 0.6026, 0, 0.25]]}}, "values": {"formation_energy_eV_per_atom": -0.476, "energy_above_hull_meV_per_atom": 0, "cohesive_energy_eV_per_atom": 5.33, "band_gap_eV": 0.0, "states_at_fermi_level_per_eV_per_atom": 0.36, "unenhanced_sommerfeld_coefficient_mJ_per_K2_per_mol_of_atoms": 0.86, "density_g_per_cm3": 11.13, "volume_Å3_per_atom": 17.46, "magnetic_order": "none", "formation_energy_with_spin_orbit_eV_per_atom": -0.478, "band_gap_with_spin_orbit_eV": 0.0, "states_at_fermi_level_with_spin_orbit_per_eV_per_atom": 0.36, "dimensions_of_bonding": 3, "is_polar": false, "nearest_neighbours_Å": {"Mo–Mo": 2.64, "Hf–Ga": 2.73}, "neighbours": {"Hf": "5 Ga (3 at 2.73 and 2 at 2.89 Å), 4 Mo at 3.26 Å and 6 Hf (4 at 3.29 and 2 at 3.40 Å)", "Mo": "2 Mo at 2.64 Å, 6 Ga at 2.73 Å and 6 Hf at 3.26 Å", "Ga": "5 Hf (3 at 2.73 and 2 at 2.89 Å), 4 Mo at 2.73 Å and 2 Ga at 3.08 Å"}, "lowest_mixture_of_other_formulas": [{"formula": "HfGa", "space_group": "I4_1/amd", "share_of_atoms": 0.65, "formation_energy_eV_per_atom": -0.604, "structure_is_by_analogy": true}, {"formula": "Mo3Ga", "space_group": "Pm-3n", "share_of_atoms": 0.2, "formation_energy_eV_per_atom": -0.187, "structure_is_from": "the Materials Project"}, {"formula": "HfMo2", "space_group": "Fd-3m", "share_of_atoms": 0.15, "formation_energy_eV_per_atom": -0.166, "structure_is_from": "the Materials Project"}], "energy_above_that_mixture_meV_per_atom": -20}, "notes_on_the_results": {"notes": ["The HfGa in the mixture lies 29 meV per atom below a measured form, which is in space group Pbcm (COD 1522450).", "The relaxed crystal is itself among the listed phases, one built by analogy with a form of Hf₃Nb₂Ga₃.", "No lower state came from starting with parallel or opposed spins."]}, "run_times": {"relaxation_and_ground_state": ["The learned potential PET-MAD, first guess at the structure, which DFT may not use (16 atoms): 11 s on 4 vCPUs (Intel Xeon).", "r²SCAN single point, 10 runs (16 atoms): from 17 s (175 k-points, light settings) to 65 s (175 k-points, spin-polarised, light settings) on 4 vCPUs (Intel Xeon), summing to 6.6 min.", "r²SCAN single point, 3 runs (spin-polarised, light settings): from 19 s (16 atoms, 175 k-points) to 1.8 min (32 atoms, 126 k-points) on 16 vCPUs (Intel Xeon), summing to 3.1 min.", "r²SCAN relaxation (16 atoms, 175 k-points, 5 steps): 17 s on 16 vCPUs (Intel Xeon).", "r²SCAN single point with band energies (16 atoms, 200 k-points, bands at 104 k-points): 25 s on 16 vCPUs (Intel Xeon).", "r²SCAN single point with density of states (16 atoms, 96 k-points, 768-point k-mesh for the density of states): 23 s on 16 vCPUs (Intel Xeon).", "r²SCAN+SOC single point with density of states (16 atoms, 96 k-points, 768-point k-mesh for the density of states): 40 s on 16 vCPUs (AMD EPYC).", "Together these used 1.8 vCPU-hours."]}}